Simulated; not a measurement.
{"formula": "SnI2O6F2", "space_group": "P2_1", "property": "infrared spectrum", "method": {"name": "r²SCAN+rVV10, from the harmonic vibrations at Γ and the Born charges, with the response to a field in r²SCAN", "program": "dft", "known_error": "In our tests of r²SCAN on 200 measured infrared and Raman lines of 41 crystals, half of the frequencies were within 1.6% and nine in ten within 7%, soft ones worst, but no intensity was compared with a measurement."}, "notes": ["By symmetry, the optical modes are 32A + 31B, seen in both Raman and infrared spectra.", "Only a few kinds of bond are examined in naming a mode's motion, so it may also stretch others.", "The lines are at their harmonic, transverse frequencies. Stability away from Γ wasn't calculated. Intensities are areas, averaged over directions and for a mole of the formula as it's written. A relative one has the largest as 100. Brackets give the direction of the field that is absorbed. Only the main shares of the kinetic energy are given.", "The values leave out spin–orbit coupling.", "The remaining notes are on the crystal's structure and ground state.", "The gap in r²SCAN+rVV10 is typically 20 to 30% too narrow, by our tests."], "values": {"infrared_active_lines": 63, "strongest_line_cm-1": 719, "its_intensity_km_per_mol": 1751, "total_intensity_km_per_mol": 6670, "highest_polar_longitudinal_frequency_cm-1": 858, "lines": [{"frequency_cm-1": 36, "symmetry": "A (∥ b)", "relative_intensity": 0, "raman_active": true, "kinetic_energy": "I 50%, Sn 25%, O 20%"}, {"frequency_cm-1": 41, "symmetry": "A (∥ b)", "relative_intensity": 0, "raman_active": true, "kinetic_energy": "I 46%, Sn 27%, O 20%"}, {"frequency_cm-1": 69, "symmetry": "B (⊥ b)", "relative_intensity": 0, "raman_active": true, "kinetic_energy": "I 73%, O 18%"}, {"frequency_cm-1": 106, "symmetry": "A (∥ b)", "relative_intensity": 0, "raman_active": true, "kinetic_energy": "O 46%, I 33%, F 21%"}, {"frequency_cm-1": 115, "symmetry": "A (∥ b)", "relative_intensity": 0, "raman_active": true, "kinetic_energy": "I 70%, O 29%"}, {"frequency_cm-1": 115, "symmetry": "B (⊥ b)", "relative_intensity": 0, "raman_active": true, "kinetic_energy": "O 37%, I 34%, F 20%"}, {"frequency_cm-1": 122, "symmetry": "B (⊥ b)", "relative_intensity": 0, "raman_active": true, "kinetic_energy": "I 57%, O 39%"}, {"frequency_cm-1": 128, "symmetry": "B (⊥ b)", "relative_intensity": 7, "raman_active": true, "kinetic_energy": "Sn 55%, O 27%"}, {"frequency_cm-1": 131, "symmetry": "A (∥ b)", "relative_intensity": 2, "raman_active": true, "kinetic_energy": "Sn 38%, I 31%, O 25%"}, {"frequency_cm-1": 142, "symmetry": "A (∥ b)", "relative_intensity": 0, "raman_active": true, "kinetic_energy": "F 40%, I 29%, O 25%"}, {"frequency_cm-1": 145, "symmetry": "B (⊥ b)", "relative_intensity": 2, "raman_active": true, "kinetic_energy": "F 37%, O 27%, I 22%"}, {"frequency_cm-1": 149, "symmetry": "A (∥ b)", "relative_intensity": 1, "raman_active": true, "kinetic_energy": "O 40%, F 37%"}, {"frequency_cm-1": 150, "symmetry": "B (⊥ b)", "relative_intensity": 3, "raman_active": true, "kinetic_energy": "O 40%, F 30%, Sn 23%"}, {"frequency_cm-1": 160, "symmetry": "A (∥ b)", "relative_intensity": 0, "raman_active": true, "kinetic_energy": "I 35%, O 29%, F 21%"}, {"frequency_cm-1": 163, "symmetry": "B (⊥ b)", "relative_intensity": 8, "raman_active": true, "kinetic_energy": "F 56%, O 36%"}, {"frequency_cm-1": 167, "symmetry": "B (⊥ b)", "relative_intensity": 0, "raman_active": true, "kinetic_energy": "I 53%, O 35%"}, {"frequency_cm-1": 173, "symmetry": "A (∥ b)", "relative_intensity": 0, "raman_active": true, "kinetic_energy": "O 40%, Sn 26%, I 25%"}, {"frequency_cm-1": 174, "symmetry": "B (⊥ b)", "relative_intensity": 16, "raman_active": true, "kinetic_energy": "O 44%, Sn 38%"}, {"frequency_cm-1": 178, "symmetry": "A (∥ b)", "relative_intensity": 0, "raman_active": true, "kinetic_energy": "O 51%, Sn 20%, F 18%"}, {"frequency_cm-1": 192, "symmetry": "B (⊥ b)", "relative_intensity": 4, "raman_active": true, "kinetic_energy": "O 42%, I 36%, F 17%"}, {"frequency_cm-1": 193, "symmetry": "A (∥ b)", "relative_intensity": 0, "raman_active": true, "kinetic_energy": "F 37%, O 37%, I 26%"}, {"frequency_cm-1": 198, "symmetry": "B (⊥ b)", "relative_intensity": 16, "raman_active": true, "kinetic_energy": "F 52%, O 28%, I 17%"}, {"frequency_cm-1": 202, "symmetry": "A (∥ b)", "relative_intensity": 0, "raman_active": true, "kinetic_energy": "O 42%, F 36%, I 21%"}, {"frequency_cm-1": 216, "symmetry": "A (∥ b)", "relative_intensity": 3, "raman_active": true, "kinetic_energy": "O 43%, F 38%"}, {"frequency_cm-1": 219, "symmetry": "A (∥ b)", "relative_intensity": 3, "raman_active": true, "kinetic_energy": "F 50%, O 36%"}, {"frequency_cm-1": 221, "symmetry": "B (⊥ b)", "relative_intensity": 4, "raman_active": true, "kinetic_energy": "F 47%, O 35%"}, {"frequency_cm-1": 222, "symmetry": "B (⊥ b)", "relative_intensity": 2, "raman_active": true, "kinetic_energy": "O 62%, F 27%"}, {"frequency_cm-1": 230, "symmetry": "A (∥ b)", "relative_intensity": 2, "raman_active": true, "kinetic_energy": "F 70%, O 19%"}, {"frequency_cm-1": 248, "symmetry": "B (⊥ b)", "relative_intensity": 1, "raman_active": true, "kinetic_energy": "F 65%, O 20%"}, {"frequency_cm-1": 253, "symmetry": "B (⊥ b)", "relative_intensity": 14, "raman_active": true, "kinetic_energy": "O 57%, Sn 24%"}, {"frequency_cm-1": 255, "symmetry": "A (∥ b)", "relative_intensity": 0, "raman_active": true, "kinetic_energy": "O 63%, Sn 25%"}, {"frequency_cm-1": 311, "symmetry": "A (∥ b)", "relative_intensity": 0, "raman_active": true, "kinetic_energy": "O 89%"}, {"frequency_cm-1": 315, "symmetry": "B (⊥ b)", "relative_intensity": 0, "raman_active": true, "kinetic_energy": "O 86%"}, {"frequency_cm-1": 317, "symmetry": "B (⊥ b)", "relative_intensity": 2, "raman_active": true, "kinetic_energy": "O 74%, I 17%"}, {"frequency_cm-1": 321, "symmetry": "A (∥ b)", "relative_intensity": 0, "raman_active": true, "kinetic_energy": "O 74%"}, {"frequency_cm-1": 361, "symmetry": "A (∥ b)", "relative_intensity": 0, "raman_active": true, "kinetic_energy": "O 80%"}, {"frequency_cm-1": 362, "symmetry": "B (⊥ b)", "relative_intensity": 14, "raman_active": true, "kinetic_energy": "O 71%, I 16%"}, {"frequency_cm-1": 365, "symmetry": "A (∥ b)", "relative_intensity": 4, "raman_active": true, "kinetic_energy": "O 62%, I 22%"}, {"frequency_cm-1": 371, "symmetry": "B (⊥ b)", "relative_intensity": 5, "raman_active": true, "kinetic_energy": "O 82%"}, {"frequency_cm-1": 386, "symmetry": "A (∥ b)", "relative_intensity": 0, "raman_active": true, "kinetic_energy": "O 85%"}, {"frequency_cm-1": 396, "symmetry": "B (⊥ b)", "relative_intensity": 2, "raman_active": true, "kinetic_energy": "O 84%"}, {"frequency_cm-1": 413, "symmetry": "A (∥ b)", "relative_intensity": 5, "raman_active": true, "kinetic_energy": "O 82%"}, {"frequency_cm-1": 414, "symmetry": "B (⊥ b)", "relative_intensity": 6, "raman_active": true, "kinetic_energy": "O 83%"}, {"frequency_cm-1": 428, "symmetry": "A (∥ b)", "relative_intensity": 5, "raman_active": true, "kinetic_energy": "O 85%"}, {"frequency_cm-1": 439, "symmetry": "B (⊥ b)", "relative_intensity": 8, "raman_active": true, "kinetic_energy": "O 82%"}, {"frequency_cm-1": 459, "symmetry": "A (∥ b)", "relative_intensity": 0, "raman_active": true, "kinetic_energy": "F 54%, O 44%"}, {"frequency_cm-1": 461, "symmetry": "B (⊥ b)", "relative_intensity": 0, "raman_active": true, "kinetic_energy": "O 50%, F 49%"}, {"frequency_cm-1": 474, "symmetry": "A (∥ b)", "relative_intensity": 0, "raman_active": true, "kinetic_energy": "O 64%, F 36%"}, {"frequency_cm-1": 477, "symmetry": "B (⊥ b)", "relative_intensity": 0, "raman_active": true, "kinetic_energy": "O 54%, F 45%"}, {"frequency_cm-1": 521, "symmetry": "A (∥ b)", "relative_intensity": 6, "raman_active": true, "kinetic_energy": "F 78%, Sn 20%"}, {"frequency_cm-1": 528, "symmetry": "B (⊥ b)", "relative_intensity": 16, "raman_active": true, "kinetic_energy": "F 76%, Sn 21%"}, {"frequency_cm-1": 664, "symmetry": "A (∥ b)", "relative_intensity": 0, "raman_active": true, "kinetic_energy": "O 92%", "motion": "stretches I–O"}, {"frequency_cm-1": 669, "symmetry": "B (⊥ b)", "relative_intensity": 14, "raman_active": true, "kinetic_energy": "O 91%", "motion": "stretches I–O"}, {"frequency_cm-1": 712, "symmetry": "A (∥ b)", "relative_intensity": 9, "raman_active": true, "kinetic_energy": "O 92%", "motion": "stretches I–O"}, {"frequency_cm-1": 719, "symmetry": "B (⊥ b)", "relative_intensity": 100, "raman_active": true, "kinetic_energy": "O 92%", "motion": "stretches I–O"}, {"frequency_cm-1": 740, "symmetry": "A (∥ b)", "relative_intensity": 0, "raman_active": true, "kinetic_energy": "O 90%", "motion": "stretches I–O"}, {"frequency_cm-1": 740, "symmetry": "B (⊥ b)", "relative_intensity": 15, "raman_active": true, "kinetic_energy": "O 90%", "motion": "stretches I–O"}, {"frequency_cm-1": 752, "symmetry": "A (∥ b)", "relative_intensity": 3, "raman_active": true, "kinetic_energy": "O 90%", "motion": "stretches I–O"}, {"frequency_cm-1": 755, "symmetry": "B (⊥ b)", "relative_intensity": 57, "raman_active": true, "kinetic_energy": "O 90%", "motion": "stretches I–O"}, {"frequency_cm-1": 814, "symmetry": "A (∥ b)", "relative_intensity": 8, "raman_active": true, "kinetic_energy": "O 92%", "motion": "stretches I–O"}, {"frequency_cm-1": 823, "symmetry": "B (⊥ b)", "relative_intensity": 5, "raman_active": true, "kinetic_energy": "O 90%", "motion": "stretches I–O"}, {"frequency_cm-1": 830, "symmetry": "A (∥ b)", "relative_intensity": 2, "raman_active": true, "kinetic_energy": "O 92%", "motion": "stretches I–O"}, {"frequency_cm-1": 841, "symmetry": "B (⊥ b)", "relative_intensity": 4, "raman_active": true, "kinetic_energy": "O 92%", "motion": "stretches I–O"}]}, "structure": {"cell": {"a": 5.421, "b": 9.868, "c": 6.157, "beta": 104.79}, "sites": [["Sn", "2a", 0.1947, 0, 0.289], ["I", "2a", 0.1966, 0.3885, 0.358], ["I", "2a", 0.4115, 0.619, 0.0592], ["O", "2a", 0.0512, 0.8741, 0.4869], ["O", "2a", 0.1393, 0.5667, 0.2856], ["O", "2a", 0.1402, 0.607, 0.8092], ["O", "2a", 0.3463, 0.1349, 0.1058], ["O", "2a", 0.4628, 0.4025, 0.6116], ["O", "2a", 0.4769, 0.4412, 0.1241], ["F", "2a", 0.0978, 0.8634, 0.0479], ["F", "2a", 0.2931, 0.1363, 0.5338]], "relaxed_in": "r²SCAN+rVV10", "starting_structure": "a measured one from the Crystallography Open Database"}, "ground_state": {"method": "r²SCAN+rVV10", "program": "dft", "energy_above_hull_meV_per_atom": 0, "magnetic_order": "none"}, "notes_on_the_results": {"notes": ["The Born charges, as means over directions and each element's atoms, are 4.55 for Sn, 4.19 for I, −1.69 for O and −1.40 for F. A line's dipole needn't follow from the mean Born charges, since their principal values run from 3.07 to 5.67 for Sn, from 2.58 to 5.59 for I, from −3.73 to −0.71 for O and from −1.96 to −0.85 for F."]}, "run_times": {"this_property": ["r²SCAN+rVV10 finite-difference Γ-point phonons with their ground state (22 atoms, 32 k-points): 3.1 min on 16 vCPUs (AMD EPYC).", "r²SCAN DFPT permittivity and Born charges with their ground state (22 atoms, 32 k-points, further k-points of its own for the field's response): 12 s on 16 vCPUs (AMD EPYC).", "Together these used 53 vCPU-minutes."]}}